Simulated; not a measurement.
{"formula": "KI", "space_group": "Fm-3m", "property": "relaxed structure and ground state", "method": {"name": "B3LYP", "program": "dft", "in_general": "The crystal is relaxed with density functional theory in a plane-wave PAW code, using B3LYP, a hybrid functional that was fitted to molecules, with a fifth of exact exchange, with spin. DFT starts from a learned potential's guess (PET-MAD or PET-OMat) where that lies near the starting structure, and from the starting structure too where the guess goes far. A few collinear magnetic orders are tried wherever a moment survives, and the relaxation keeps the starting symmetry unless such an order lowers it. All this is at 0 K, for perfectly ordered crystals, without zero-point energy, spin–orbit coupling, a Hubbard U or long-range dispersion forces. Here r²SCAN relaxes each crystal first and searches its magnetic orders. B3LYP then relaxes it again on a coarser k-mesh, and its energy is corrected to the usual mesh by the change that r²SCAN shows between the two. In HSE06, where we tested it, that leaves an error of about 2 meV per atom in an insulator, and up to 20 in a metal. Where both functionals give a crystal no moments and a gap of over 0.15 eV, and r²SCAN shows that the coarser mesh displaces its structure, that is corrected in the same way.", "caveats": ["Spin–orbit coupling, which is left out, may narrow this gap. In our tests on 207 iodides, pooled over methods from PBE and r²SCAN to hybrids and G₀W₀, it took 0.2 eV off the gap in the median, and up to 0.5."]}, "values": {"volume_Å3_per_atom": 47.79, "density_g_per_cm3": 2.88, "formation_energy_eV_per_atom": -1.719, "band_gap_eV": 5.11, "least_direct_gap_eV": 5.11, "magnetic_order": "none"}, "structure": {"cell": {"a": 7.258}, "sites": [["K", "4a", 0, 0, 0], ["I", "4b", 0.5, 0.5, 0.5]], "relaxed_in": "B3LYP", "starting_structure": "a measured one from the Crystallography Open Database", "before_relaxation": {"space_group": "Fm-3m", "cell": {"a": 7.049}, "sites": [["K", "4a", 0, 0, 0], ["I", "4b", 0.5, 0.5, 0.5]]}}, "measured": ["Measured at an unlisted temperature: a = 7.066 Å (Wyckoff, Crystal Structures, volume 1, 1963; COD 9008654). The relaxed volume is 8.4% larger.", "The calculation began from the structure of COD 9009735 (the Crystallography Open Database).", "That cell is probably in kX units, and so 0.2% too short, which makes its volume 0.6% too small."], "notes_on_the_results": {"notes": ["Relaxed KI: space group Fm-3m, 2 atoms in the primitive cell, 47.79 Å³ per atom, 2.88 g/cm³", "Neighbours: K has 6 I at 3.63 Å [KI₆ octahedron]. I has 6 K at 3.63 Å.", "Formation energy: −1.719 eV per atom, from bcc K (space group Im-3m) and solid I₂ (space group Cmce).", "Magnetism: no moments.", "r²SCAN had relaxed the crystal to 44.60 Å³ per atom.", "Band gap (B3LYP): 5.11 eV, direct, at Γ. Spin–orbit coupling, which is left out, may narrow this gap. In our tests on 207 iodides, pooled over methods from PBE and r²SCAN to hybrids and G₀W₀, it took 0.2 eV off the gap in the median, and up to 0.5. On this structure r²SCAN's gap is 4.41 eV, and direct."]}, "run_times": {"this_calculation": ["r²SCAN single point, 3 runs (2 atoms): from 1 s (432 k-points) to 5 s (5×5×5 k-mesh, spin-polarised) on 4 vCPUs (Intel Xeon), summing to 7 s.", "r²SCAN relaxation, 2 runs (2 atoms): 2 s (5×5×5 k-mesh, 4 steps) and 2 s (432 k-points, 2 steps) on 4 vCPUs (Intel Xeon).", "B3LYP relaxation (2 atoms, 3×3×3 k-mesh, 5 steps): 8 s on 16 vCPUs (Intel Xeon).", "r²SCAN single point with band energies, 2 runs (2 atoms, 5×5×5 k-mesh): 1 s (bands at 29 k-points) and 1 s (bands at 2 k-points) on 4 vCPUs (Intel Xeon).", "B3LYP single point (2 atoms, 4×4×4 k-mesh): 5 s on 16 vCPUs (Intel Xeon).", "Together these used 4.3 vCPU-minutes."]}}